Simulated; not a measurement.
{"formula": "Ag2CdSiSe4", "space_group": "I-42m", "property": "point defect", "of": {"defect": "Cd vacancy"}, "method": {"name": "HSE06 supercell at one k-point, with the atoms held where r²SCAN+rVV10 left them after a search in PBEsol, and corrected for its size", "program": "VASP 6.6.1, with our DFT code for the band gap and the permittivities, and pydefect 0.10.1 for the correction", "known_error": "This sort of defect wasn't checked systematically, but donors' levels deeper than 0.1 eV were 0.3 eV from measured ones on average, and anion vacancies' 0.5 eV."}, "notes": ["Charges from +2 to −2 were calculated, in a supercell of 48 atoms whose images lie 11.0 Å apart. There, at one mean-value k-point, away from Γ, VASP relaxed 29 defect structures with PBEsol, and then, with r²SCAN+rVV10, the best at each charge that the defect held. A relaxation stops, often at its first step in the second functional, once it is predicted to gain under 4 meV more in the first or 8 meV in the second, and that gain is counted. One that runs out of steps may have up to 50 meV left. The size correction (after Kumagai and Oba) uses a static permittivity of 9.1 to 10.7 by axis.", "Only the nearest neighbours are listed, so longer bonds may be left out.", "The remaining notes are on the crystal's structure and ground state.", "Another structure of this formula, one from our own calculations in space group I-4, lies 12 meV per atom below the crystal.", "r²SCAN+rVV10 puts Cu's and Ag's filled d levels too high, so such a compound's gap is typically 0.6 to 1.1 eV too narrow, and can close."], "caution": "Some of these results are doubtful; see the notes after them.", "structure": {"cell": {"a": 5.805, "c": 12.01}, "sites": [["Ag", "4d", 0, 0.5, 0.25], ["Cd", "2a", 0, 0, 0], ["Si", "2b", 0, 0, 0.5], ["Se", "8i", 0.2217, 0.2217, 0.3846]], "relaxed_in": "r²SCAN+rVV10", "starting_structure": "a calculated one, made by putting other elements into a structure from the Materials Project or the Crystallography Open Database and relaxing it with the learned potential PET-OMat"}, "values": {"host_band_gap_eV": 1.4, "stable_charges": [0, -1, -2], "further_charges_may_be_stable": true, "transition_levels": [{"charges": "0/-1", "above_valence_band_eV": null, "below_conduction_band_eV": null}, {"charges": "-1/-2", "above_valence_band_eV": null, "below_conduction_band_eV": null}]}, "ground_state": {"method": "r²SCAN+rVV10", "program": "our DFT code", "energy_above_hull_meV_per_atom": 30, "magnetic_order": "none"}, "notes_on_the_results": {"notes": ["VASP then ran HSE06 on five of the defect's structures and on the perfect cell, with the atoms held. Those are the states that were stable in r²SCAN or might become so, and the hybrid hasn't tested any other charge. The valence-band top is the perfect cell's highest level, moved by r²SCAN's step from its k-point to the true top, and the gap of 1.4 eV is HSE06's by our DFT code.", "A carrier that is widely spread in r²SCAN isn't shown to be localised in the hybrid. In so small a cell its exchange with itself and the size correction then make its level too deep, so that isn't settled. In our tests such acceptors came out 0.15 to 0.35 eV deeper than measured.", "A charge of +1 isn't counted, since its last carriers are probably the band's own, which only so small a cell holds near the defect.", "As the Fermi level rises through the gap, the defect's charge seems to go from +1 to 0, then −1, then −2. (+1/0) isn't settled, and came out 0.01 eV above the valence-band top and 1.39 eV below the conduction-band bottom. (0/−1) isn't settled, and came out 0.15 eV above the valence-band top and 1.25 eV below the conduction-band bottom. (−1/−2) isn't settled, and came out 0.50 eV above the valence-band top and 0.90 eV below the conduction-band bottom.", "Counting from the valence-band top, the study from r²SCAN+rVV10's energies, in the same gap, has (0/−1) at 0.24 eV; (−1/−2) at 0.35 eV. Not all of that study's levels are settled.", "At a charge of −2, its 4 nearest Se (at first 2.67 Å away) move about 0.25 Å inwards. At a charge of −1, with one unpaired electron and 36% of the atoms' spin on four Se, its 4 nearest Se (at first 2.67 Å away) move about 0.25 Å inwards. At a charge of 0, one Se atom nearby moves 1.0 Å towards the site, and then has 1 Si at 2.42 Å, 1 Se at 2.47 Å and 1 Ag at 2.62 Å, while one other Se atom moves 0.9 Å towards the site. At a charge of +1, with one unpaired electron and 47% of the atoms' spin on three Se, its 4 nearest Se (at first 2.67 Å away) move by 0.2 to 0.7 Å inwards, and two Se have formed a bond of 2.45 Å.", "At a charge of +1 and 0 at least one starting structure didn't settle, or rearranged the whole cell, and is left out. At a charge of 0 or above, the vacancy's holes can bond the anions around it in many ways. So further starting structures brought those anions together, or moved one towards the empty site. The most promising new structures, if any, were also relaxed in r²SCAN+rVV10, and count where it finds them clearly lower. A still lower one isn't ruled out.", "The study in r²SCAN has these doubts, which the hybrid hasn't tested. With the Fermi level at the conduction-band bottom, Ag on Cd's site and a distant vacancy of Ag together cost 0.7 eV less, so there this vacancy may turn into such a pair."]}, "run_times": {"this_property": ["Our DFT code, r²SCAN single point, 2 runs (8 atoms): 8 s (200 k-points) and 9 s (75 k-points) on 4 vCPUs.", "Our DFT code, r²SCAN single point with band energies, 3 runs (8 atoms): from 7 s (5×5×5 k-mesh, bands at 4 k-points) to 16 s (147 k-points, bands at 71 k-points) on 4 vCPUs, summing to 34 s.", "Our DFT code, HSE06 single point with band energies (8 atoms, 75 k-points, bands at 2 k-points): 79 s on 16 vCPUs (Intel Xeon).", "Our DFT code, r²SCAN DFPT Γ-point phonons, permittivity and Born charges with their ground state (8 atoms, 147 k-points, 8×8×8 k-mesh for the density and further k-points of its own for the field's response): 8.8 min on 4 vCPUs (Intel Xeon Platinum 8259CL).", "pydefect, finite-size charge corrections, 31 runs: 2 to 4 s each on 4 vCPUs, summing to 75 s.", "Its runs, timed or not, include those on the perfect crystal, and the semilocal search for the defect's structures."]}}